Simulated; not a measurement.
{"formula": "K3CeP2S8", "space_group": "P2_1/c", "property": "electric field gradients and quadrupole couplings", "method": {"name": "r²SCAN+rVV10", "program": "dft", "known_error": "In our tests on 74 crystals, none a known magnet or with a U, 83 quadrupole couplings lay typically 10% from the measured ones, but small ones can be far off, and in four salts with nearly degenerate d orbitals Fe's Mössbauer splittings were mostly 1.6 to 3 times too large."}, "notes": ["The gradients are for atoms at rest. Vzz is the tensor's principal value of largest size. A coupling is the size of eQVzz/h, for the isotope's tabulated quadrupole moment Q (Stone, IAEA, INDC(NDS)-0833, 2021). A site's number counts its element's sites in the structure's order.", "Spin–orbit coupling is left out, which can move the gradients at and beside Ce. In our tests it moved some heavy elements' by next to nothing, and Bi's in Bi₂Se₃ by over half.", "The gradients are those of the magnetic state, whose order, uneven filling of the orbitals or slight distortion can give a site a gradient or an asymmetry that the structure's symmetry forbids. Where it makes a site's atoms differ, the largest is given. An NQR line leaves out the hyperfine field of that order, which would split it.", "The remaining notes are on the crystal's structure and ground state.", "r²SCAN leaves the 4f electron of trivalent Ce at the Fermi level, which can make an insulator a metal. A partly filled 4f shell has several states in r²SCAN, and a calculation can end in one that is up to 0.1 eV per atom above the lowest.", "r²SCAN+rVV10 can choose the wrong magnetic order, or give one to a crystal that really has none."], "caution": "Some of these results are doubtful; see the notes after them.", "structure": {"cell": {"a": 9.058, "b": 16.939, "c": 9.397, "beta": 91.15}, "sites": [["K", "4e", 0.1151, 0.2102, 0.3684], ["K", "4e", 0.2293, 0.026, 0.9827], ["K", "4e", 0.3834, 0.7034, 0.6277], ["Ce", "4e", 0.2763, 0.5137, 0.0323], ["P", "4e", 0.0242, 0.6002, 0.775], ["P", "4e", 0.4906, 0.1051, 0.2508], ["S", "4e", 0.04, 0.02, 0.3146], ["S", "4e", 0.0648, 0.6282, 0.5719], ["S", "4e", 0.165, 0.6589, 0.9105], ["S", "4e", 0.1886, 0.1301, 0.6787], ["S", "4e", 0.2901, 0.622, 0.2805], ["S", "4e", 0.3665, 0.1749, 0.1253], ["S", "4e", 0.454, 0.5154, 0.7448], ["S", "4e", 0.4573, 0.1284, 0.463]], "relaxed_in": "r²SCAN+rVV10", "starting_structure": "a measured one from the Crystallography Open Database"}, "values": {"sites": {"K1": {"Vzz_1e21_V_per_m2": 2.0, "asymmetry": 0.31, "Vzz_axis": "at 82° to its shortest bond (to S)", "isotope": "39K", "quadrupole_coupling_size_MHz": 2.92, "highest_NQR_line_MHz": 1.48}, "K2": {"Vzz_1e21_V_per_m2": -1.47, "asymmetry": 0.12, "Vzz_axis": "at 25° to its shortest bond (to S)", "isotope": "39K", "quadrupole_coupling_size_MHz": 2.14, "highest_NQR_line_MHz": 1.07}, "K3": {"Vzz_1e21_V_per_m2": 1.51, "asymmetry": 0.84, "Vzz_axis": "at 67° to its shortest bond (to S)", "isotope": "39K", "quadrupole_coupling_size_MHz": 2.2, "highest_NQR_line_MHz": 1.22}, "Ce": {"Vzz_1e21_V_per_m2": null}, "P1": {"Vzz_1e21_V_per_m2": -1.72, "asymmetry": 1.0}, "P2": {"Vzz_1e21_V_per_m2": -1.78, "asymmetry": 0.69}, "S1": {"Vzz_1e21_V_per_m2": 16.8, "asymmetry": 0.16, "isotope": "33S", "quadrupole_coupling_size_MHz": 28.2, "highest_NQR_line_MHz": 14.2}, "S2": {"Vzz_1e21_V_per_m2": 18.8, "asymmetry": 0.07, "isotope": "33S", "quadrupole_coupling_size_MHz": 31.6, "highest_NQR_line_MHz": 15.8}, "S3": {"Vzz_1e21_V_per_m2": 17.5, "asymmetry": 0.14, "isotope": "33S", "quadrupole_coupling_size_MHz": 29.4, "highest_NQR_line_MHz": 14.7}, "S4": {"Vzz_1e21_V_per_m2": 17.2, "asymmetry": 0.1, "isotope": "33S", "quadrupole_coupling_size_MHz": 28.9, "highest_NQR_line_MHz": 14.5}, "S5": {"Vzz_1e21_V_per_m2": 17.1, "asymmetry": 0.2, "isotope": "33S", "quadrupole_coupling_size_MHz": 28.6, "highest_NQR_line_MHz": 14.4}, "S6": {"Vzz_1e21_V_per_m2": 18.8, "asymmetry": 0.07, "isotope": "33S", "quadrupole_coupling_size_MHz": 31.6, "highest_NQR_line_MHz": 15.8}, "S7": {"Vzz_1e21_V_per_m2": 16.7, "asymmetry": 0.12, "isotope": "33S", "quadrupole_coupling_size_MHz": 28.1, "highest_NQR_line_MHz": 14.1}, "S8": {"Vzz_1e21_V_per_m2": 15.8, "asymmetry": 0.13, "isotope": "33S", "quadrupole_coupling_size_MHz": 26.6, "highest_NQR_line_MHz": 13.3}}}, "ground_state": {"method": "r²SCAN+rVV10", "program": "dft", "energy_above_hull_meV_per_atom": 0, "magnetic_order": "ferromagnetic", "kind_of_order_is_decided_in_this_method": false}, "notes_on_the_results": {"notes": ["In 10²¹ V/m², Vzz comes out as −8.14 (asymmetry 0.36) at Ce. That isn't given as a value, since the f shell may be partly filled, and this calculation can't be relied on for which of its orbitals are filled.", "Where the asymmetry is near 1, Vzz's sign and axis say little.", "The remaining notes are on the crystal's structure and ground state.", "The magnetic order is undecided, since the lowest states are too close to rank with confidence.", "Beside the open 4f shell of trivalent Ce, the gap in r²SCAN+rVV10 usually opens at the 4f levels, and one of this size was typically a third of HSE06's in our tests."]}, "run_times": {"this_property": ["r²SCAN+rVV10 single point with electric field gradients, with its SCF unconverged (56 atoms, 36 k-points, spin-polarised): 14 min on 16 vCPUs (AMD EPYC).", "r²SCAN+rVV10 single point with electric field gradients (56 atoms, 36 k-points, spin-polarised): 19 min on 32 vCPUs (Intel Xeon).", "Together these used 14 vCPU-hours."]}}